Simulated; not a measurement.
{"formula": "NdOBr", "space_group": "P4/nmm", "property": "dielectric response", "method": {"name": "r²SCAN perturbation theory, at 0 K", "program": "our DFT code", "known_error": "In our tests against measurements, in r²SCAN, electronic permittivities of main-group and closed-shell compounds were typically 4% too high (65 crystals), and static ones under 20 were 4% off (85, mostly measured at room temperature); in oxides with 4f in the core, three electronic ones were within 7% and four static ones under 30 were 1 to 22% off."}, "notes": ["The indices and the reflectance, at normal incidence, hold well below the gap and above the vibrations, and the polarisability is by Clausius and Mossotti's relation. A single permittivity is a mean over directions, and the single index and the reflectance follow from the mean electronic permittivity. The principal indices are listed lowest first, and the birefringence is their spread.", "Tensors have x along a and y in the plane of a and b, and a Born tensor is that of the atom at its site's listed position, with a row for each direction of the field.", "The listed frequencies are harmonic, at Γ and transverse, with each degenerate set given once. Stability away from Γ wasn't calculated.", "The remaining notes are on the crystal's structure and ground state.", "Nd is calculated as trivalent, with its 4f electrons held in the core, so their moment and levels are left out. Its PAW file is pslibrary's, regenerated with an added f projector that was set by agreement with VASP.", "The gap in r²SCAN is usually too narrow, but the 4f levels that are left out, above all Pr's and Tb's, can really lie inside a wide gap, and make the real one narrower still."], "caution": "The crystal's structure or ground state is in some doubt; see the notes after the results.", "structure": {"origin_choice": 2, "cell": {"a": 4.013, "c": 8.189}, "sites": [["Nd", "2c", 0.25, 0.25, 0.1462], ["O", "2a", 0.75, 0.25, 0], ["Br", "2c", 0.25, 0.25, 0.6584]], "relaxed_in": "r²SCAN", "starting_structure": "a measured one from the Crystallography Open Database"}, "values": {"static_permittivity": 11.8, "electronic_permittivity": 4.07, "ionic_permittivity": 7.7, "refractive_index": 2.02, "principal_refractive_indices": [1.928, 2.059, 2.059], "birefringence": 0.131, "reflectance_below_the_gap": 0.114, "electronic_polarisability_Å3_per_formula_unit": 7.96, "static_permittivity_tensor": [[14.1, 0, 0], [0, 14.1, 0], [0, 0, 7.04]], "electronic_permittivity_tensor": [[4.24, 0, 0], [0, 4.24, 0], [0, 0, 3.72]], "born_charges_e": [{"site": "Nd", "mean": 3.94, "tensor": [[4.36, 0, 0], [0, 4.36, 0], [0, 0, 3.11]]}, {"site": "O", "mean": -2.64, "tensor": [[-2.93, 0, 0], [0, -2.93, 0], [0, 0, -2.05]]}, {"site": "Br", "mean": -1.3, "tensor": [[-1.42, 0, 0], [0, -1.42, 0], [0, 0, -1.07]]}], "infrared_active_frequencies_cm-1": [83, 110, 351, 498], "permittivity_that_each_adds": [4.01, 0.8, 2.57, 0.3], "other_optical_frequencies_cm-1": [85, 116, 125, 195, 365, 490], "highest_polar_longitudinal_frequency_cm-1": 558}, "ground_state": {"method": "r²SCAN", "program": "our DFT code", "energy_above_hull_meV_per_atom": 0, "magnetic_order_without_4f_moments": "none"}, "notes_on_the_results": {"notes": ["Of the 7.70 that the ions add to the mean permittivity, 4.01 comes from the vibration at 83 cm⁻¹ (kinetic energy 67% Br and 32% Nd), 2.57 from that at 351 cm⁻¹ (92% O) and 0.80 from that at 110 cm⁻¹ (66% Br and 33% Nd). The polar vibrations' mean frequency, weighted by what each adds and taken over inverse squares, is 107 cm⁻¹.", "The lowest optical vibration's kinetic energy is 67% Br and 32% Nd, and the highest one's 92% O.", "The structure's symmetry forbids piezoelectricity.", "The remaining notes are on the crystal's structure and ground state.", "Its volume ends 7% larger and its cell's c ends 7% longer than in the measured structure from which it began, which is beyond the usual error."]}, "run_times": {"this_property": ["Our DFT code, r²SCAN DFPT Γ-point phonons, permittivity and Born charges with their ground state (6 atoms, 64 k-points, 64-point k-mesh for the field's response in a reduced basis, 384-point k-mesh for the sum of the electric susceptibility): 2.7 min on 4 vCPUs (Intel Xeon)."]}}